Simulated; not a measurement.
{"material": "amorphous B₀.₈P₀.₂O₁.₇ on monolayer WS₂", "family": "amorphous insulators on monolayer channels", "design": {"channel": "WS2", "host": "B", "guest": "P", "share": 0.2, "nitrogen": 0}, "what": "one periodic stack of amorphous B₀.₈P₀.₂O₁.₇ and monolayer WS₂, with two interfaces", "formula": "W12B40H8O89P10S24", "method": "A stack is periodic, with one perfect trigonal prismatic sheet of 12 formula units between the two faces of a film of the insulator. The film was melted and quenched alone by the learned potential PET-MAD, with every mass set to 25 u, and four hydrogens on each face, which extra anions balance (two H₂O in an oxide). Restraints kept it within 21 Å, the anions apart, and each hydrogen on an anion near its face. That potential, with D3's dispersion, laid the sheet on the film and set the stack's height. Then r²SCAN+rVV10 relaxed its atoms for up to about eight steps at Γ, and r²SCAN at one other k-point lined up the sheet and the film's middle by the potentials at their atoms. The insulator's edges are medians over 6 cells of the glass alone, which PET-MAD quenched and r²SCAN relaxed. They are from PBE0 with 1/ε∞ of exact exchange, in one snapshot of PET-MAD's zero-point and 300 K vibrations. The sheet is cut from the 2H crystal, as r²SCAN+rVV10 relaxes that. Its edges are the free sheet's in HSE06, each moved as spin–orbit coupling moves r²SCAN's. The code is our DFT code, but for the crystal, the spin–orbit shifts and the glass's ε∞, which are VASP's.", "check_against_measurements": {"summary": "This method failed its check, against 20 barriers for holes by photoemission on MoS₂ and WS₂ of one or more layers. A change of insulator was 1.31 eV off (root mean square), where 0.5 was allowed and predicting no change gives 1.28. The values were 1.0 eV off, and the worst, one each of TiO₂ and ZnO, 2.5 eV. Three changes of channel on silica were 0.95 eV off, against 0.57. Six conduction edges by internal photoemission were from 0.4 eV too low to 1.4 eV too high. These figures are from before hydrogen was tethered to the anions in the melt. The channel's gap, which the barrier for electrons subtracts, is unchecked, as are the density, the permittivity and the bonds.", "properties": {}}, "caveats": ["The barriers rest on the dipoles of the film's faces, which the potential and the assumed amount of hydrogen set, and the standard errors leave that out. The potential feels no long-range field, and nothing keeps a film unpolarised. So a stack's barriers are for the film's middle, between faces whose own can differ by 2 eV. An insulator that is grown on a sheet may meet it quite differently, and its screening of the sheet's gap isn't included.", "A stack has a gap if r²SCAN gives it over 0.3 eV at its one k-point. The others are averaged in, and the mean is unsound if they are the majority.", "By our own rule, a cell is partly crystallised if its cations' strongest Bragg peak is over half a perfect crystal's. Glassy ones have 0.15 to 0.4 of it, and some lie between.", "The hybrid's gaps of these glasses can miss those of real films by about 2 eV either way. Silica's is 9.9 eV against a measured 8.9 (Afanas'ev and Stesmans, 2000).", "The quick quench leaves defects in some films, such as molecules of water, or silicon with under four anions."], "this_stack": {"electron_barrier_ev": 5.161, "hole_barrier_ev": 2.745, "r2scan_gap_at_one_k_point_ev": 0.059}, "mean_of_all_stacks": {"electron_barrier_ev": 3.756, "hole_barrier_ev": 4.152, "percent_with_a_gap": 62.5}, "partly_crystallised": false, "strongest_bragg_peak_of_the_cations": 0.218, "closest_pair_across_without_hydrogen": {"atoms": "S–O", "angstrom": 2.84}, "hydrogens_on_no_anion": 0, "oxygens_with_two_or_more_hydrogens": 0, "quench_ps": 15.3, "structure_from_learned_potential": {"lattice_angstrom": [[10.97, 0.0, 0.0], [-5.485, 9.5, 0.0], [0.0, 0.0, 25.791]], "sites_fractional": [["W", 0.1744, 0.6709, 0.0551], ["S", 0.842, 0.3391, 0.9945], ["S", 0.8414, 0.3385, 0.1157], ["W", 0.3411, 0.0049, 0.0544], ["S", 0.0083, 0.6712, 0.9949], ["S", 0.0086, 0.672, 0.1158], ["W", 0.1752, 0.1714, 0.0553], ["S", 0.8411, 0.8387, 0.9947], ["S", 0.8409, 0.8377, 0.1161], ["W", 0.3412, 0.505, 0.0549], ["S", 0.0063, 0.1691, 0.9964], ["S", 0.0085, 0.1719, 0.1161], ["W", 0.5078, 0.8381, 0.0542], ["S", 0.174, 0.5037, 0.9943], ["S", 0.1749, 0.5053, 0.1156], ["W", 0.5086, 0.3389, 0.0555], ["S", 0.1734, 0.0048, 0.9942], ["S", 0.1745, 0.0039, 0.1152], ["W", 0.6743, 0.6716, 0.0551], ["S", 0.3422, 0.3382, 0.9951], ["S", 0.3416, 0.3395, 0.1158], ["W", 0.8397, 0.0035, 0.0559], ["S", 0.5074, 0.6708, 0.9938], ["S", 0.5072, 0.6723, 0.1153], ["W", 0.6747, 0.1722, 0.0549], ["S", 0.3401, 0.8374, 0.9937], ["S", 0.342, 0.8392, 0.1146], ["W", 0.8411, 0.5051, 0.0552], ["S", 0.5078, 0.1726, 0.9944], ["S", 0.5072, 0.1709, 0.1155], ["W", 0.007, 0.8373, 0.055], ["S", 0.6745, 0.5051, 0.9944], ["S", 0.6747, 0.5056, 0.1161], ["W", 0.0077, 0.3382, 0.0554], ["S", 0.6756, 0.0053, 0.9942], ["S", 0.6726, 0.0053, 0.1152], ["O", 0.5508, 0.8281, 0.4247], ["P", 0.2952, 0.0334, 0.7185], ["O", 0.9585, 0.5753, 0.5165], ["O", 0.9462, 0.9496, 0.4629], ["B", 0.7024, 0.6968, 0.6733], ["O", 0.3051, 0.3996, 0.4582], ["P", 0.9004, 0.1789, 0.698], ["O", 0.5615, 0.3774, 0.7825], ["O", 0.9274, 0.0362, 0.3402], ["O", 0.3943, 0.9146, 0.5949], ["O", 0.5794, 0.6847, 0.6521], ["O", 0.1541, 0.6035, 0.4648], ["O", 0.1759, 0.8918, 0.8559], ["B", 0.7842, 0.9699, 0.2384], ["B", 0.0971, 0.6147, 0.5085], ["B", 0.0673, 0.2666, 0.8948], ["O", 0.574, 0.502, 0.5184], ["P", 0.1336, 0.6266, 0.6075], ["B", 0.082, 0.7608, 0.8711], ["O", 0.2658, 0.5452, 0.4009], ["O", 0.4017, 0.1937, 0.7294], ["O", 0.5196, 0.3497, 0.3145], ["B", 0.8288, 0.1028, 0.6045], ["O", 0.9391, 0.0261, 0.8326], ["O", 0.773, 0.7245, 0.4995], ["O", 0.7736, 0.2099, 0.8213], ["O", 0.9497, 0.7269, 0.8865], ["O", 0.2158, 0.7011, 0.2172], ["O", 0.3398, 0.5829, 0.231], ["B", 0.2487, 0.0828, 0.2637], ["B", 0.4092, 0.6771, 0.8429], ["B", 0.3001, 0.6759, 0.2488], ["B", 0.7428, 0.2275, 0.7674], ["B", 0.7142, 0.0499, 0.5226], ["B", 0.5248, 0.2499, 0.7573], ["O", 0.577, 0.9907, 0.5371], ["O", 0.225, 0.7343, 0.6463], ["O", 0.0184, 0.4559, 0.3964], ["O", 0.7785, 0.3, 0.2399], ["B", 0.3551, 0.5117, 0.4276], ["O", 0.1136, 0.0959, 0.2706], ["B", 0.4807, 0.5601, 0.6323], ["O", 0.1878, 0.6693, 0.5511], ["O", 0.7729, 0.1366, 0.733], ["O", 0.1014, 0.5777, 0.7441], ["O", 0.598, 0.0621, 0.4179], ["P", 0.8544, 0.7879, 0.447], ["O", 0.9964, 0.9564, 0.6256], ["B", 0.9073, 0.5885, 0.5634], ["O", 0.1787, 0.2884, 0.6311], ["O", 0.4263, 0.935, 0.3486], ["O", 0.7178, 0.4851, 0.8606], ["O", 0.3531, 0.7429, 0.2949], ["P", 0.0746, 0.0976, 0.4437], ["O", 0.3622, 0.5486, 0.6098], ["O", 0.8225, 0.1368, 0.5541], ["O", 0.1225, 0.6582, 0.8754], ["B", 0.9576, 0.3844, 0.3531], ["O", 0.1769, 0.2675, 0.9043], ["B", 0.3169, 0.8219, 0.3251], ["O", 0.9294, 0.2516, 0.3412], ["B", 0.9047, 0.2788, 0.8384], ["O", 0.9398, 0.0662, 0.6976], ["O", 0.8553, 0.9032, 0.2589], ["O", 0.9328, 0.7252, 0.4257], ["B", 0.3964, 0.517, 0.257], ["B", 0.6461, 0.4356, 0.8216], ["B", 0.4917, 0.3646, 0.5381], ["O", 0.4994, 0.446, 0.6317], ["B", 0.2531, 0.3207, 0.505], ["O", 0.1883, 0.9211, 0.6145], ["O", 0.4959, 0.1812, 0.3756], ["O", 0.8751, 0.2118, 0.6415], ["O", 0.7352, 0.7802, 0.4105], ["B", 0.1556, 0.9587, 0.811], ["O", 0.9795, 0.5997, 0.609], ["O", 0.6465, 0.8821, 0.227], ["O", 0.3689, 0.7794, 0.8381], ["O", 0.8132, 0.8204, 0.6835], ["O", 0.7679, 0.7966, 0.8057], ["B", 0.9559, 0.1591, 0.3669], ["O", 0.4989, 0.5916, 0.4174], ["O", 0.995, 0.1741, 0.4169], ["O", 0.5281, 0.6788, 0.8297], ["O", 0.0095, 0.8651, 0.3189], ["O", 0.7834, 0.5849, 0.567], ["B", 0.7088, 0.5994, 0.5267], ["O", 0.1929, 0.9276, 0.2573], ["O", 0.7074, 0.574, 0.6816], ["B", 0.2448, 0.6706, 0.8598], ["O", 0.1284, 0.1781, 0.4944], ["O", 0.1659, 0.0867, 0.4051], ["O", 0.3526, 0.2969, 0.5327], ["B", 0.5963, 0.2617, 0.6034], ["O", 0.9142, 0.451, 0.3174], ["P", 0.0001, 0.4319, 0.7551], ["O", 0.1161, 0.4785, 0.6162], ["O", 0.286, 0.568, 0.8656], ["O", 0.1985, 0.3962, 0.5398], ["O", 0.018, 0.3806, 0.8108], ["P", 0.8306, 0.4379, 0.2657], ["O", 0.9435, 0.2552, 0.8878], ["P", 0.9826, 0.981, 0.2965], ["P", 0.4479, 0.0299, 0.3985], ["O", 0.521, 0.5141, 0.2472], ["B", 0.8829, 0.9491, 0.6554], ["B", 0.4392, 0.2143, 0.3339], ["O", 0.3301, 0.1698, 0.2229], ["O", 0.6, 0.1871, 0.7605], ["B", 0.1448, 0.5325, 0.4206], ["B", 0.9089, 0.9005, 0.8089], ["O", 0.6858, 0.8817, 0.8759], ["B", 0.1302, 0.8608, 0.3029], ["O", 0.3372, 0.9684, 0.437], ["O", 0.6463, 0.351, 0.6455], ["B", 0.5918, 0.7302, 0.4186], ["B", 0.6205, 0.4583, 0.6534], ["O", 0.0128, 0.881, 0.791], ["B", 0.2961, 0.8967, 0.6333], ["O", 0.8397, 0.3778, 0.7512], ["O", 0.1733, 0.0369, 0.6903], ["B", 0.6643, 0.7902, 0.8364], ["O", 0.361, 0.972, 0.6821], ["B", 0.5199, 0.0157, 0.5804], ["O", 0.023, 0.3235, 0.7185], ["B", 0.1176, 0.9714, 0.6418], ["O", 0.7367, 0.0163, 0.4738], ["O", 0.2514, 0.9535, 0.7688], ["O", 0.5953, 0.1386, 0.6082], ["P", 0.2149, 0.411, 0.5991], ["O", 0.1993, 0.1057, 0.8205], ["B", 0.4666, 0.4189, 0.289], ["O", 0.1783, 0.7891, 0.3306], ["O", 0.8609, 0.11, 0.2321], ["B", 0.6274, 0.9652, 0.4397], ["O", 0.7936, 0.9731, 0.6199], ["O", 0.3212, 0.1156, 0.3122], ["O", 0.3432, 0.4244, 0.299], ["O", 0.5569, 0.2954, 0.558], ["H", 0.8177, 0.1696, 0.2324], ["H", 0.2088, 0.7832, 0.2271], ["H", 0.6069, 0.9312, 0.209], ["H", 0.2735, 0.1634, 0.1935], ["H", 0.0442, 0.0821, 0.832], ["H", 0.2503, 0.1409, 0.8524], ["H", 0.8749, 0.6292, 0.8823], ["H", 0.7814, 0.9612, 0.8734]]}, "structure_after_r2scan": {"lattice_angstrom": [[10.97, 0.0, 0.0], [-5.485, 9.5, 0.0], [0.0, 0.0, 25.791]], "sites_fractional": [["W", 0.1682, 0.677, 0.0568], ["S", 0.8337, 0.343, 0.9964], ["S", 0.8338, 0.3436, 0.1179], ["W", 0.3322, 0.0091, 0.0564], ["S", 0.0002, 0.6747, 0.9963], ["S", 0.0002, 0.676, 0.1172], ["W", 0.1692, 0.1773, 0.057], ["S", 0.8336, 0.8436, 0.9961], ["S", 0.8345, 0.8423, 0.1177], ["W", 0.3318, 0.5097, 0.0569], ["S", 0.9995, 0.1742, 0.9976], ["S", 0.001, 0.1755, 0.1183], ["W", 0.5004, 0.841, 0.0567], ["S", 0.1654, 0.5082, 0.9963], ["S", 0.1659, 0.5097, 0.1175], ["W", 0.5006, 0.3414, 0.0574], ["S", 0.1667, 0.0101, 0.9955], ["S", 0.1661, 0.0076, 0.1167], ["W", 0.6684, 0.6774, 0.0569], ["S", 0.3354, 0.344, 0.9969], ["S", 0.3344, 0.3444, 0.1178], ["W", 0.8316, 0.0088, 0.0576], ["S", 0.5002, 0.6752, 0.996], ["S", 0.5005, 0.6757, 0.1176], ["W", 0.6683, 0.1773, 0.0572], ["S", 0.3341, 0.8425, 0.9957], ["S", 0.3347, 0.8435, 0.117], ["W", 0.8318, 0.5096, 0.0569], ["S", 0.5008, 0.1761, 0.9963], ["S", 0.4993, 0.1744, 0.1178], ["W", 0.0001, 0.8408, 0.0562], ["S", 0.6661, 0.509, 0.9962], ["S", 0.6666, 0.5098, 0.118], ["W", 0.9997, 0.341, 0.0573], ["S", 0.6671, 0.0097, 0.9965], ["S", 0.6654, 0.0088, 0.1178], ["O", 0.5441, 0.8369, 0.4213], ["P", 0.3063, 0.9895, 0.7255], ["O", 0.0016, 0.592, 0.5046], ["O", 0.9562, 0.9725, 0.4626], ["B", 0.7365, 0.7097, 0.6645], ["O", 0.3425, 0.3998, 0.4499], ["P", 0.9356, 0.1782, 0.689], ["O", 0.5784, 0.322, 0.7932], ["O", 0.9062, 0.064, 0.347], ["O", 0.4422, 0.8912, 0.607], ["O", 0.6124, 0.6957, 0.6442], ["O", 0.2014, 0.6094, 0.4585], ["O", 0.1746, 0.8616, 0.8628], ["B", 0.7384, 0.0127, 0.2528], ["B", 0.1394, 0.6265, 0.5002], ["B", 0.0891, 0.248, 0.8917], ["O", 0.6042, 0.5073, 0.5107], ["P", 0.1578, 0.6188, 0.5989], ["B", 0.0809, 0.7257, 0.873], ["O", 0.2905, 0.5342, 0.392], ["O", 0.4144, 0.1476, 0.7378], ["O", 0.4203, 0.3264, 0.3257], ["B", 0.8616, 0.1044, 0.594], ["O", 0.9738, 0.0525, 0.813], ["O", 0.7786, 0.7436, 0.496], ["O", 0.8061, 0.1981, 0.816], ["O", 0.9424, 0.6819, 0.8808], ["O", 0.1651, 0.7019, 0.2142], ["O", 0.2827, 0.5784, 0.2311], ["B", 0.1912, 0.068, 0.2594], ["B", 0.433, 0.675, 0.8596], ["B", 0.242, 0.6721, 0.2477], ["B", 0.7726, 0.2062, 0.7615], ["B", 0.7205, 0.0616, 0.516], ["B", 0.5438, 0.2047, 0.7617], ["O", 0.5889, 0.9947, 0.5366], ["O", 0.2408, 0.707, 0.6437], ["O", 0.0676, 0.5161, 0.3815], ["O", 0.7242, 0.328, 0.2584], ["B", 0.3855, 0.5151, 0.4217], ["O", 0.0725, 0.1015, 0.2727], ["B", 0.5106, 0.5681, 0.627], ["O", 0.2244, 0.6761, 0.5448], ["O", 0.8155, 0.1234, 0.7282], ["O", 0.1107, 0.5745, 0.7383], ["O", 0.5454, 0.053, 0.4202], ["P", 0.8623, 0.8128, 0.4446], ["O", 0.0408, 0.9419, 0.6212], ["B", 0.9432, 0.5993, 0.5507], ["O", 0.206, 0.285, 0.6208], ["O", 0.3613, 0.9054, 0.3566], ["O", 0.7309, 0.4171, 0.873], ["O", 0.288, 0.7326, 0.2951], ["P", 0.0838, 0.1157, 0.4405], ["O", 0.3855, 0.5516, 0.6091], ["O", 0.8372, 0.1393, 0.5457], ["O", 0.1287, 0.6293, 0.8808], ["B", 0.9489, 0.4154, 0.3601], ["O", 0.1863, 0.2283, 0.903], ["B", 0.2525, 0.8104, 0.3265], ["O", 0.9054, 0.2755, 0.3561], ["B", 0.9384, 0.2747, 0.8318], ["O", 0.9939, 0.0807, 0.6841], ["O", 0.8051, 0.9349, 0.2661], ["O", 0.9359, 0.7471, 0.4218], ["B", 0.3239, 0.5019, 0.2589], ["B", 0.6606, 0.3716, 0.8332], ["B", 0.5299, 0.3688, 0.5294], ["O", 0.5325, 0.4559, 0.6253], ["B", 0.2938, 0.3257, 0.4978], ["O", 0.24, 0.915, 0.6159], ["O", 0.4274, 0.155, 0.377], ["O", 0.891, 0.2034, 0.6342], ["O", 0.7484, 0.8193, 0.4094], ["B", 0.1638, 0.9318, 0.8171], ["O", 0.0068, 0.5989, 0.5975], ["O", 0.5964, 0.9335, 0.2477], ["O", 0.3806, 0.7663, 0.8499], ["O", 0.8445, 0.836, 0.677], ["O", 0.7831, 0.8144, 0.8122], ["B", 0.9462, 0.1867, 0.3756], ["O", 0.5275, 0.6119, 0.4155], ["O", 0.0093, 0.2052, 0.4223], ["O", 0.5601, 0.6899, 0.8524], ["O", 0.9548, 0.871, 0.319], ["O", 0.823, 0.6018, 0.5539], ["B", 0.7354, 0.6134, 0.5187], ["O", 0.1178, 0.912, 0.2508], ["O", 0.7475, 0.5904, 0.6712], ["B", 0.258, 0.6514, 0.8698], ["O", 0.1618, 0.1872, 0.4898], ["O", 0.1537, 0.0975, 0.3953], ["O", 0.3905, 0.2952, 0.5239], ["B", 0.6229, 0.2675, 0.5982], ["O", 0.8598, 0.4602, 0.3389], ["P", 0.0202, 0.4258, 0.7476], ["O", 0.1351, 0.4674, 0.6028], ["O", 0.3093, 0.5581, 0.8799], ["O", 0.2507, 0.4107, 0.532], ["O", 0.0472, 0.3763, 0.8027], ["P", 0.7522, 0.4437, 0.2952], ["O", 0.9775, 0.258, 0.8823], ["P", 0.9392, 0.9973, 0.3007], ["P", 0.3903, 0.0106, 0.4035], ["O", 0.4519, 0.5025, 0.2586], ["B", 0.9318, 0.9571, 0.6457], ["B", 0.3645, 0.185, 0.3364], ["O", 0.2676, 0.1572, 0.2177], ["O", 0.6272, 0.152, 0.7539], ["B", 0.1842, 0.5489, 0.4109], ["B", 0.9257, 0.9104, 0.8076], ["O", 0.7134, 0.9215, 0.8791], ["B", 0.0674, 0.8565, 0.2993], ["O", 0.288, 0.9547, 0.4452], ["O", 0.681, 0.3626, 0.6385], ["B", 0.603, 0.7532, 0.4161], ["B", 0.6563, 0.4704, 0.6456], ["O", 0.0181, 0.8648, 0.799], ["B", 0.3298, 0.8693, 0.6391], ["O", 0.8579, 0.3583, 0.7446], ["O", 0.1914, 0.9987, 0.6939], ["B", 0.689, 0.8131, 0.8466], ["O", 0.373, 0.9226, 0.6927], ["B", 0.5395, 0.0086, 0.5841], ["O", 0.0523, 0.3282, 0.7083], ["B", 0.1569, 0.9522, 0.642], ["O", 0.7278, 0.0441, 0.4636], ["O", 0.2475, 0.9084, 0.7751], ["O", 0.5946, 0.1355, 0.6089], ["P", 0.2472, 0.413, 0.5913], ["O", 0.2249, 0.0821, 0.8233], ["B", 0.3755, 0.394, 0.2949], ["O", 0.1185, 0.7896, 0.3279], ["O", 0.8232, 0.1521, 0.2464], ["B", 0.6046, 0.9749, 0.4359], ["O", 0.8565, 0.983, 0.6044], ["O", 0.2756, 0.0832, 0.3045], ["O", 0.2459, 0.3917, 0.2936], ["O", 0.6011, 0.3068, 0.5505], ["H", 0.7838, 0.2153, 0.2484], ["H", 0.1522, 0.7802, 0.2251], ["H", 0.5509, 0.9875, 0.2411], ["H", 0.2095, 0.1871, 0.2004], ["H", 0.0771, 0.0949, 0.8105], ["H", 0.2358, 0.1134, 0.8588], ["H", 0.876, 0.5805, 0.8818], ["H", 0.7964, 0.0082, 0.8695]]}, "definitions": "The barrier for holes is the channel's valence edge less the insulator's, and that for electrons is the insulator's conduction edge less the channel's. By our own rule, the glass's valence edge passes over one filled level for every 20 anions, which in oxides usually puts it 0.2 to 0.7 eV under the highest, and with nitrogen can put it further. Its conduction edge passes over up to as many empty levels that are spread over fewer than ten atoms.", "run_times": ["r²SCAN and HSE06 on the channel in our DFT code, 2 runs (3 to 12 atoms): 22 to 28 s each on 16 vCPUs (AMD EPYC, Intel Xeon).", "melt, quench and vibrations of the glass with PET-MAD, 6 runs (124 atoms): 1,064 to 1,942 s each on 4 vCPUs (Intel Xeon).", "r²SCAN relaxation of the glass in our DFT code, 6 runs (124 atoms): 402 to 714 s each on 16 vCPUs (AMD EPYC).", "levels of the glass in our DFT code, once with HSE06 and twice with dielectric-dependent PBE0, 6 runs (124 atoms): 261 to 465 s each on 16 vCPUs (AMD EPYC, Intel Xeon).", "melt and quench of the film with PET-MAD, 16 runs (147 atoms): 931 to 3,254 s each on 4 vCPUs (AMD EPYC, Intel Xeon).", "relaxation of the sheet on the film with PET-MAD and D3, 16 runs (183 atoms): 341 to 824 s each on 4 vCPUs (AMD EPYC, Intel Xeon).", "r²SCAN+rVV10 relaxation of the stack in our DFT code, 16 runs (183 atoms): 63 to 159 s each on 16 vCPUs (AMD EPYC)."]}